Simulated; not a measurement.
{"formula": "La2YCo2", "space_group": "C2/c", "property": "magnetic ordering temperature, exchange couplings and magnons", "method": {"name": "r²SCAN linear response, with a classical Monte Carlo", "program": "The DFT code and UppASD 6.0.2"}, "notes": ["The spins are turned slightly, with all the electrons free to relax, and the energy is mapped on E = −Σ J e·e over pairs of unit vectors, so a positive J favours parallel spins.", "The model leaves out anisotropy, which can hold a collinear order against a small gain.", "The Curie–Weiss temperature is much rougher than an ordering temperature, and can have the wrong sign where couplings compete.", "A coupling's neighbours are the number of such pairs that an atom of its first site has, on average.", "The remaining notes are on the crystal's structure and ground state.", "r²SCAN puts the magnetic metals Cr, Fe and Co too low in energy beside many of their compounds, so one that has been made can seem unstable, most of all where that element is among its competing phases.", "r²SCAN can give a metal moments that are too large, or that the real one lacks, and can choose the wrong order."], "caution": "Some of these results are doubtful; see the notes after them.", "values": {"neel_temperature_K": null, "mean_field_temperature_K": null, "curie_weiss_temperature_K": 192, "model_keeps_the_order": false, "magnon_bandwidth_meV": null, "mean_spins_by_hirshfeld_partitioning_μB": {"Co": 0.76}, "chief_couplings": [{"pair": "Co–Co", "distance_Å": 2.3, "neighbours": 1, "spins": "parallel", "J_meV": 73.3}, {"pair": "Co–Co", "distance_Å": 4.35, "neighbours": 1, "spins": "parallel", "J_meV": 4.0}, {"pair": "Co–Co", "distance_Å": 4.38, "neighbours": 2, "spins": "opposed", "J_meV": -2.3}, {"pair": "Co–Co", "distance_Å": 4.83, "neighbours": 1, "spins": "opposed", "J_meV": -2.8}, {"pair": "Co–Co", "distance_Å": 5.63, "neighbours": 1, "spins": "parallel", "J_meV": -3.5}, {"pair": "Co–Co", "distance_Å": 6.39, "neighbours": 2, "spins": "parallel", "J_meV": -3.6}]}, "structure": {"cell": {"a": 11.376, "b": 6.395, "c": 7.373, "beta": 108.8}, "sites": [["La", "8f", 0.1647, 0.1061, 0.1537], ["Y", "4e", 0, 0.5432, 0.25], ["Co", "8f", 0.1749, 0.3388, 0.5423]], "relaxed_in": "r²SCAN", "starting_structure": "a calculated one from the Alexandria database"}, "ground_state": {"method": "r²SCAN", "program": "dft", "energy_above_hull_meV_per_atom": 124, "magnetic_order": "antiferromagnetic"}, "notes_on_the_results": {"notes": ["In this calculation it is a metal. The spins of Co are given the atoms' own moments, by Hirshfeld's partitioning, since the DFT code's figure for the moment that turns with each is much smaller, or of the other sign. The magnons depend on that choice, and are rough.", "All of one atom's couplings add up to: Co +86.5 meV. In such a sum each counts as positive where it favours this order. The model fades them out between 12 and 24 Å, and each sum is of the faded ones, though the chief couplings are given whole. In the model, parallel spins lie 18 meV per spin above this order, with the structure held.", "Cooled in UppASD, the model ends in a spiral or canted state, 5.9 meV per spin below this order. That gain is 12.1% of the cooled state's energy. In that state the Co–Co pairs at 5.63 Å that are parallel in this order have a mean cosine of −0.50, and the Co–Co pairs at 6.39 Å that are parallel in this order have a mean cosine of −0.50.", "In a classical Monte Carlo (UppASD) the cooled state orders at 99 K, against 381 K in mean field. Since that state isn't the collinear order that was calculated, neither of its temperatures is given as a value. Couplings from small turns may not hold so far from the calculated order, so they suggest only that turning some spins would lower it. Moments this small change their size as they turn, which the model leaves out, so the temperatures may be wrong by a factor of two or more.", "The response is on a k-mesh of 384 points, with a smearing of 0.1 eV.", "A metal's distant couplings converge slowly. In our test on 142 metals of up to 16 atoms, by the force theorem, a k-mesh 1.5 times as fine, with the couplings faded out by 36 Å, changed the mean-field temperature by a median 1%. It changed those stiffnesses and magnon speeds that we would give as values by a median 3%, and one in ten by over 14%, and it reversed the order's stability against small turns in 9 of the metals."]}, "run_times": {"this_property": ["r²SCAN single point (10 atoms, 72 k-points, spin-polarised, light settings): 11 s on 16 vCPUs (AMD EPYC).", "r²SCAN single point with exchange couplings (10 atoms, 384 k-points, spin-polarised): 42 min on 16 vCPUs (Intel Xeon).", "UppASD, classical Heisenberg Monte Carlo temperature scan with the model's ground state (4 spins and 1,812 couplings per cell, supercells of some thousands of spins): 7.3 min on 2 vCPUs (AMD EPYC).", "Together these used 11 vCPU-hours."]}}